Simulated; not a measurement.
{"series": "Ions by the loss of Cl from ZrCl₄₋ₙ(NH2)ₙ, in the gas", "what_changes": "the number of Cl ligands that NH2 replaces, n", "about": "These values are gathered from the members' own records, and the series may have further members that aren't given here. A pair of members is compared in the methods that have both. The methods disagree on it if two put it in opposite orders, each by more than any stated margin, and it's otherwise too close to tell if one is within that margin. Signs are counted likewise. A percentage is null where the mean size is within the margin. Agreement between methods doesn't show that they're right.", "quantities": [{"quantity": "the threshold at 0 K of dissociative attachment, with the electron on what is lost, in eV", "methods_and_checks": ["A threshold is the least energy that an electron has to bring for the parts at rest, with no barrier or resonance calculated, and a negative one means that the step gives out energy. Single points in PySCF, in a triple-zeta basis with diffuse functions (quadruple zeta for CCSD(T)), on ωB97X-D3(BJ) structures, with a shared spin–orbit shift and, unless the value is vertical, zero-point energy. A member may never have been made. Each ion has the lowest form that any start reached. Other isomers weren't searched for, and may lie lower. Thresholds of attachment aren't checked against measurements."], "members": [{"member": "e⁻ + ZrCl4 → ZrCl3 + Cl⁻", "ωB97M-V": 1.27, "PBE0-D3(BJ)": 1.34, "r²SCAN-D4": 1.37, "B2GP-PLYP-D3(BJ)": 1.43, "CCSD(T)": 1.36}, {"member": "e⁻ + ZrCl3(NH2) → ZrCl2(NH2) + Cl⁻", "ωB97M-V": 1.36, "PBE0-D3(BJ)": 1.4, "r²SCAN-D4": 1.41, "B2GP-PLYP-D3(BJ)": 1.49, "CCSD(T)": 1.43}, {"member": "e⁻ + ZrCl2(NH2)2 → ZrCl(NH2)2 + Cl⁻", "ωB97M-V": 1.51, "PBE0-D3(BJ)": 1.52, "r²SCAN-D4": 1.52, "B2GP-PLYP-D3(BJ)": 1.62, "CCSD(T)": 1.56}, {"member": "e⁻ + ZrCl(NH2)3 → Zr(NH2)3 + Cl⁻", "ωB97M-V": 1.67, "PBE0-D3(BJ)": 1.65, "r²SCAN-D4": 1.64, "B2GP-PLYP-D3(BJ)": 1.76, "CCSD(T)": 1.69}], "agreement": {"margin": 0.05, "all methods": {"on_each_member's_sign": {"agree": 4, "disagree": 0}, "on_each_pair's_order": {"agree": 5, "disagree": 0, "too_close_to_tell": 1}}, "PBE0-D3(BJ) against ωB97M-V": {"on_each_member's_sign": {"agree": 4, "disagree": 0}, "on_each_pair's_order": {"agree": 6, "disagree": 0}, "mean_difference": 0.025, "mean_absolute_difference_as_percent_of_the_mean_size": 2.4, "mean_absolute_difference_in_changes_between_members_as_percent_of_their_mean_size": 22.2}, "r²SCAN-D4 against ωB97M-V": {"on_each_member's_sign": {"agree": 4, "disagree": 0}, "on_each_pair's_order": {"agree": 5, "disagree": 0, "too_close_to_tell": 1}, "mean_difference": 0.0325, "mean_absolute_difference_as_percent_of_the_mean_size": 3.3, "mean_absolute_difference_in_changes_between_members_as_percent_of_their_mean_size": 31.9}, "B2GP-PLYP-D3(BJ) against ωB97M-V": {"on_each_member's_sign": {"agree": 4, "disagree": 0}, "on_each_pair's_order": {"agree": 6, "disagree": 0}, "mean_difference": 0.122, "mean_absolute_difference_as_percent_of_the_mean_size": 8.4, "mean_absolute_difference_in_changes_between_members_as_percent_of_their_mean_size": 17.0}, "CCSD(T) against ωB97M-V": {"on_each_member's_sign": {"agree": 4, "disagree": 0}, "on_each_pair's_order": {"agree": 6, "disagree": 0}, "mean_difference": 0.0575, "mean_absolute_difference_as_percent_of_the_mean_size": 4.0, "mean_absolute_difference_in_changes_between_members_as_percent_of_their_mean_size": 17.0}}}, {"quantity": "the threshold at 0 K of dissociative ionisation, in eV", "methods_and_checks": ["A threshold is the least energy that an electron has to bring for the parts at rest, with no barrier or resonance calculated, and a negative one means that the step gives out energy. Single points in PySCF, in a triple-zeta basis with diffuse functions (quadruple zeta for CCSD(T)), on ωB97X-D3(BJ) structures, with a shared spin–orbit shift and, unless the value is vertical, zero-point energy. A member may never have been made. Each ion has the lowest form that any start reached. Other isomers weren't searched for, and may lie lower. The check that follows covers only the members that are marked as within it. On 16 measured thresholds of dissociative ionisation (of halomethanes, three hydrides and three carbonyls), ωB97M-V is off by a mean of 0.25 eV (2.1%), which passes the limit of 3% that was set beforehand, as do its trends."], "members": [{"member": "e⁻ + ZrCl4 → ZrCl3⁺ + Cl + 2 e⁻", "ωB97M-V": 12.74, "PBE0-D3(BJ)": 12.68, "r²SCAN-D4": 12.72, "B2GP-PLYP-D3(BJ)": 12.76, "CCSD(T)": 12.77}, {"member": "e⁻ + ZrCl3(NH2) → ZrCl2(NH2)⁺ + Cl + 2 e⁻", "ωB97M-V": 12.09, "PBE0-D3(BJ)": 12.03, "r²SCAN-D4": 12.07, "B2GP-PLYP-D3(BJ)": 12.11, "CCSD(T)": 12.12}, {"member": "e⁻ + ZrCl2(NH2)2 → ZrCl(NH2)2⁺ + Cl + 2 e⁻", "ωB97M-V": 11.52, "PBE0-D3(BJ)": 11.45, "r²SCAN-D4": 11.5, "B2GP-PLYP-D3(BJ)": 11.54, "CCSD(T)": 11.56}, {"member": "e⁻ + ZrCl(NH2)3 → Zr(NH2)3⁺ + Cl + 2 e⁻", "ωB97M-V": 10.98, "PBE0-D3(BJ)": 10.89, "r²SCAN-D4": 10.95, "B2GP-PLYP-D3(BJ)": 11.01, "CCSD(T)": 11.03}], "agreement": {"margin": 0.05, "all methods": {"on_each_member's_sign": {"agree": 4, "disagree": 0}, "on_each_pair's_order": {"agree": 6, "disagree": 0}}, "PBE0-D3(BJ) against ωB97M-V": {"on_each_member's_sign": {"agree": 4, "disagree": 0}, "on_each_pair's_order": {"agree": 6, "disagree": 0}, "mean_difference": -0.07, "mean_absolute_difference_as_percent_of_the_mean_size": 0.6, "mean_absolute_difference_in_changes_between_members_as_percent_of_their_mean_size": 1.7}, "r²SCAN-D4 against ωB97M-V": {"on_each_member's_sign": {"agree": 4, "disagree": 0}, "on_each_pair's_order": {"agree": 6, "disagree": 0}, "mean_difference": -0.0225, "mean_absolute_difference_as_percent_of_the_mean_size": 0.2, "mean_absolute_difference_in_changes_between_members_as_percent_of_their_mean_size": 0.5}, "B2GP-PLYP-D3(BJ) against ωB97M-V": {"on_each_member's_sign": {"agree": 4, "disagree": 0}, "on_each_pair's_order": {"agree": 6, "disagree": 0}, "mean_difference": 0.0225, "mean_absolute_difference_as_percent_of_the_mean_size": 0.2, "mean_absolute_difference_in_changes_between_members_as_percent_of_their_mean_size": 0.5}, "CCSD(T) against ωB97M-V": {"on_each_member's_sign": {"agree": 4, "disagree": 0}, "on_each_pair's_order": {"agree": 6, "disagree": 0}, "mean_difference": 0.0375, "mean_absolute_difference_as_percent_of_the_mean_size": 0.3, "mean_absolute_difference_in_changes_between_members_as_percent_of_their_mean_size": 1.2}}}, {"quantity": "the threshold at 0 K of dissociative attachment, with the electron on what remains, in eV", "methods_and_checks": ["A threshold is the least energy that an electron has to bring for the parts at rest, with no barrier or resonance calculated, and a negative one means that the step gives out energy. Single points in PySCF, in a triple-zeta basis with diffuse functions (quadruple zeta for CCSD(T)), on ωB97X-D3(BJ) structures, with a shared spin–orbit shift and, unless the value is vertical, zero-point energy. A member may never have been made. Each ion has the lowest form that any start reached. Other isomers weren't searched for, and may lie lower. Thresholds of attachment aren't checked against measurements."], "members": [{"member": "e⁻ + ZrCl4 → ZrCl3⁻ + Cl", "note": "The methods disagree on the spin of ZrCl3⁻: the triplet is lower in PBE0-D3(BJ), by up to 0.02 eV. The relaxed ZrCl3⁻ is taken as the singlet in every method. In the reference determinant of B2GP-PLYP-D3(BJ), ZrCl3⁻ is a mixture of spins (⟨S²⟩ is 0.62, against 0.00 for a pure singlet), which makes B2GP-PLYP-D3(BJ) less sure.", "ωB97M-V": 3.44, "PBE0-D3(BJ)": 3.57, "r²SCAN-D4": 3.66, "B2GP-PLYP-D3(BJ)": 3.63, "CCSD(T)": 3.43}, {"member": "e⁻ + ZrCl3(NH2) → ZrCl2(NH2)⁻ + Cl", "ωB97M-V": 4.02, "PBE0-D3(BJ)": 4.18, "r²SCAN-D4": 4.19, "B2GP-PLYP-D3(BJ)": 4.1, "CCSD(T)": 3.93}, {"member": "e⁻ + ZrCl2(NH2)2 → ZrCl(NH2)2⁻ + Cl", "ωB97M-V": 4.63, "PBE0-D3(BJ)": 4.69, "r²SCAN-D4": 4.79, "B2GP-PLYP-D3(BJ)": 4.6, "CCSD(T)": 4.44}, {"member": "e⁻ + ZrCl(NH2)3 → Zr(NH2)3⁻ + Cl", "ωB97M-V": 5.17, "PBE0-D3(BJ)": 5.14, "r²SCAN-D4": 5.22, "B2GP-PLYP-D3(BJ)": 5.07, "CCSD(T)": 4.91}], "agreement": {"margin": 0.05, "all methods": {"on_each_member's_sign": {"agree": 4, "disagree": 0}, "on_each_pair's_order": {"agree": 6, "disagree": 0}}, "PBE0-D3(BJ) against ωB97M-V": {"on_each_member's_sign": {"agree": 4, "disagree": 0}, "on_each_pair's_order": {"agree": 6, "disagree": 0}, "mean_difference": 0.08, "mean_absolute_difference_as_percent_of_the_mean_size": 2.2, "mean_absolute_difference_in_changes_between_members_as_percent_of_their_mean_size": 11.0}, "r²SCAN-D4 against ωB97M-V": {"on_each_member's_sign": {"agree": 4, "disagree": 0}, "on_each_pair's_order": {"agree": 6, "disagree": 0}, "mean_difference": 0.15, "mean_absolute_difference_as_percent_of_the_mean_size": 3.5, "mean_absolute_difference_in_changes_between_members_as_percent_of_their_mean_size": 9.0}, "B2GP-PLYP-D3(BJ) against ωB97M-V": {"on_each_member's_sign": {"agree": 4, "disagree": 0}, "on_each_pair's_order": {"agree": 6, "disagree": 0}, "mean_difference": 0.035, "mean_absolute_difference_as_percent_of_the_mean_size": 2.3, "mean_absolute_difference_in_changes_between_members_as_percent_of_their_mean_size": 16.9}, "CCSD(T) against ωB97M-V": {"on_each_member's_sign": {"agree": 4, "disagree": 0}, "on_each_pair's_order": {"agree": 6, "disagree": 0}, "mean_difference": -0.137, "mean_absolute_difference_as_percent_of_the_mean_size": 3.2, "mean_absolute_difference_in_changes_between_members_as_percent_of_their_mean_size": 14.7}}}]}